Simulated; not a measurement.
{"reaction": "[La(NEtMe)3]2 → 2 La(NEtMe)3", "what": "Splitting the dimer of tris(ethylmethylamido)lanthanum, in the gas", "ligands": {"NEtMe": "ethylmethylamido"}, "about": "Each species is calculated as one uncharged molecule in vacuum, in its lowest form found, whatever its form in a real solid, liquid or vapour. Molecules are chosen to fill series, and some have never been made.", "series": ["Splitting the dimer of M(NEtMe)3, in the gas", "Splitting the dimer of LaZ3, in the gas"], "method": {"program": "The DFT code, in Gaussian basis sets, with all electrons and scalar relativity (X2C).", "structures": "Shapes, conformers and spins were searched with the learned potential OrbMol-v2. The lowest few of each spin were then relaxed in PBE0-D3(BJ), which also gave the harmonic vibrations. That used x2c-TZVPPall on C and H, and the energies' basis on other atoms.", "energies": "Single points on those structures, each with a search for lower electronic states, in x2c-TZVPPall (quadruple zeta from K on) with added diffuse functions, and with no counterpoise correction. Open shells are unrestricted, and so is a singlet where that lowers it. Each species has the spin that is lowest in ωB97M-V, which is the main method. ωB97M(2) is a double hybrid.", "thermal_terms": "An ideal gas at 1 bar, of rigid rotors with PBE0-D3(BJ)'s unscaled harmonic vibrations. The entropy of modes under about 100 cm⁻¹ is damped by Grimme's formula. Only one conformer counts, so entropies and free energies of floppy molecules are rough. All the methods share these terms, and the spin–orbit shift.", "charges_and_bond_orders": "Intrinsic charges and spin populations come from the DFT code's own form of intrinsic atomic orbitals, and bond orders are Wiberg–Mayer indices in similar orbitals.", "spin_orbit_coupling": "Its shift is that of self-consistent two-component PBE0, in a triple-zeta basis with spin–orbit core potentials on heavy atoms. A light degenerate radical has its first-order lowering instead, and a free F, Cl or Br atom has its hydride's shift plus that lowering (an atom's from the DFT code's built-in PBE atom)."}, "check_against_measurements": "This reaction counts as unchecked, as the check had too few cases like it. On 20 measured enthalpies of splitting dimers (halides of Li, Na, K, Al, Ga, In, Sn and Fe, and Al2Me6), ωB97M-V is off by a mean of 5 kJ/mol (3.1%), and passes the marks that were set beforehand.", "check_of_the_search": "Of 139 random reactions that were searched again, with 2.5 times the effort and other random starts, 0 of 263 species and 2 of 32 saddles came out over 4 kJ/mol lower. The largest fall in a barrier was 41 kJ/mol (13%). The reaction enthalpies moved by a mean of 0.1 kJ/mol (0.04%). That leaves out 1 whose repeat hadn't ended.", "products_less_reactants": {"enthalpy_at_298_K_kJ_per_mol": {"ωB97M-V": 211.9, "PBE0-D3(BJ)": 202.8, "r²SCAN-D4": 190.0, "ωB97M(2)": 213.9}, "agreement": "The 4 values agree on its sign. They span 24 kJ/mol, or 11% of ωB97M-V's.", "its_parts_kJ_per_mol": {"ωB97M-V electronic energy": 218.4, "spin–orbit shift": -0.2, "PBE0-D3(BJ) zero-point energy": -3.1, "heating to 298 K": -3.1}, "PBE0-D3(BJ)_entropy_at_298_K_J_per_mol_K": 205, "ωB97M-V_Gibbs_energy_at_1_bar_kJ_per_mol": {"298 K": 151, "500 K": 106, "700 K": 61}, "D3(BJ)_dispersion's_part_of_PBE0's_value_kJ_per_mol": 59.4}, "ceilings_on_the_rate": {"method": "A rough ceiling, as no path was searched: the equilibrium constant, times the rate at which the two products would rejoin if every collision of hard spheres 5 Å across did so, and at most kT/h. A barrier to rejoining, a change of spin or the need to line up makes the real rate lower, perhaps by powers of ten. It's the forward rate alone, in the high-pressure limit, so a small molecule at a reactor's pressure can be far slower, and a surface far faster. The rates aren't checked against measurements, and an error of 10 kJ/mol changes one 8-fold at 300 °C. The methods share their entropies, whose error can be tenfold too, and isn't in the spread.", "200 °C": {"log10_of_the_rate_per_s": {"ωB97M-V": -3.1, "PBE0-D3(BJ)": -2.1, "r²SCAN-D4": -0.7, "ωB97M(2)": -3.4}, "spread_across_methods_in_powers_of_ten": 2.6, "in_ωB97M-V": {"set_by": "the products' parting", "ΔH_kJ_per_mol": 209, "log10_of_the_prefactor_of_exp(−ΔH/RT)_per_s": 19.9}}, "300 °C": {"log10_of_the_rate_per_s": {"ωB97M-V": 1.0, "PBE0-D3(BJ)": 1.8, "r²SCAN-D4": 3.0, "ωB97M(2)": 0.8}, "spread_across_methods_in_powers_of_ten": 2.2, "in_ωB97M-V": {"set_by": "the products' parting", "ΔH_kJ_per_mol": 207, "log10_of_the_prefactor_of_exp(−ΔH/RT)_per_s": 19.9}}, "400 °C": {"log10_of_the_rate_per_s": {"ωB97M-V": 3.9, "PBE0-D3(BJ)": 4.6, "r²SCAN-D4": 5.6, "ωB97M(2)": 3.8}, "spread_across_methods_in_powers_of_ten": 1.8, "in_ωB97M-V": {"set_by": "the products' parting", "ΔH_kJ_per_mol": 205, "log10_of_the_prefactor_of_exp(−ΔH/RT)_per_s": 19.8}}}, "species": [{"species": "[La(NEtMe)3]2", "name": "tris(ethylmethylamido)lanthanum dimer", "formula": "C18H48La2N6", "spin": "singlet", "starts_relaxed": {"by the learned potential": 116, "by DFT, until clearly higher": 4}, "in_PBE0-D3(BJ)": {"bonds_to_the_centre": [{"ligand": "NEtMe", "count": 3, "distances_Å": {"La–N": 2.296}, "bond_order": 0.92, "relaxed_force_constant_N_per_m": 163, "ligand's_intrinsic_charge_e": -0.37}, {"ligand": "NEtMe", "count": 1, "binds": "bridging", "distances_Å": {"La–N": [2.496, 2.574]}, "sum_of_those_bonds'_orders": 0.95, "ligand's_intrinsic_charge_e": -0.34}, {"ligand": "NEtMe", "count": 1, "distances_Å": {"La–N": 2.275}, "bond_order": 0.96, "relaxed_force_constant_N_per_m": 178, "ligand's_intrinsic_charge_e": -0.34}, {"ligand": "NEtMe", "count": 1, "binds": "bridging", "distances_Å": {"La–N": [2.49, 2.55]}, "sum_of_those_bonds'_orders": 0.96, "ligand's_intrinsic_charge_e": -0.34}], "angles_degrees": {"N–La–N": [80, 107, 113, 114, 118, 119]}, "distance_between_the_centres_Å": 3.811, "bond_order_between_the_centres": 0.04, "centre's_charge_e": {"intrinsic": 1.08, "Bader": 2.03}, "dipole_moment_D": 1.02, "highest_filled_level_eV": -5.18, "orbital_gap_eV": 4.65, "zero_point_energy_kJ_per_mol": 1713.6, "entropy_at_298_K_J_per_mol_K": 1025, "strongest_harmonic_infrared_bands_[cm⁻¹,km/mol]": [[1190, 200], [1247, 241], [2909, 376], [2916, 258], [2928, 731]], "atoms_Å": "La 0.000 0.000 0.000; C -3.440 -0.839 0.183; C -2.992 -0.457 1.582; N -1.646 0.045 1.601; C -1.310 0.608 2.877; H -2.791 -1.599 -0.262; H -3.432 0.033 -0.478; H -4.455 -1.240 0.189; H -3.691 0.301 1.977; H -3.108 -1.331 2.250; H -1.358 -0.123 3.703; H -1.967 1.447 3.160; H -0.285 1.005 2.877; C -0.220 -3.210 -0.115; C -0.406 -2.829 -1.576; N -0.238 -1.420 -1.792; C -0.367 -1.078 -3.178; H 0.783 -2.949 0.239; H -0.341 -4.284 0.030; H -0.955 -2.723 0.537; H 0.315 -3.410 -2.181; H -1.404 -3.175 -1.906; H -1.353 -1.345 -3.595; H -0.240 0.000 -3.333; H 0.386 -1.578 -3.812; C 1.891 -1.434 3.183; C 2.453 -0.277 2.366; N 2.282 -0.405 0.927; C 3.163 -1.412 0.377; H 0.818 -1.541 3.005; H 2.040 -1.262 4.251; H 2.372 -2.380 2.931; H 3.517 -0.141 2.636; H 1.951 0.641 2.696; H 2.888 -1.651 -0.653; H 4.234 -1.104 0.361; H 3.157 -2.357 0.934; La 3.453 1.602 -0.180; C 5.924 4.095 -0.474; C 5.413 4.162 0.951; N 4.403 3.174 1.202; C 3.903 3.270 2.544; H 5.117 4.276 -1.191; H 6.364 3.117 -0.691; H 6.695 4.845 -0.658; H 6.267 4.045 1.643; H 5.025 5.179 1.142; H 3.453 4.254 2.763; H 4.681 3.102 3.308; H 3.121 2.523 2.730; C 3.763 -1.034 -3.380; C 3.112 0.260 -2.908; N 3.999 1.250 -2.360; C 4.872 1.822 -3.348; H 4.432 -0.852 -4.223; H 3.007 -1.754 -3.703; H 4.352 -1.484 -2.578; H 2.517 0.675 -3.742; H 2.357 -0.017 -2.144; H 4.313 2.237 -4.203; H 5.455 2.639 -2.917; H 5.595 1.104 -3.763; C 1.008 4.602 0.559; C 0.562 3.149 0.649; N 1.067 2.280 -0.404; C 0.457 2.571 -1.683; H 2.099 4.661 0.583; H 0.613 5.179 1.398; H 0.657 5.075 -0.359; H -0.543 3.121 0.694; H 0.901 2.753 1.616; H 0.907 1.962 -2.472; H -0.638 2.378 -1.698; H 0.564 3.615 -2.001"}}, {"species": "La(NEtMe)3", "name": "tris(ethylmethylamido)lanthanum", "formula": "C9H24LaN3", "spin": "singlet", "starts_relaxed": {"by the learned potential": 56, "by DFT, until clearly higher": 2}, "in_PBE0-D3(BJ)": {"bonds_to_the_centre": [{"ligand": "NEtMe", "count": 2, "distances_Å": {"La–N": 2.285}, "bond_order": 0.94, "relaxed_force_constant_N_per_m": 172, "ligand's_intrinsic_charge_e": -0.36}, {"ligand": "NEtMe", "count": 1, "distances_Å": {"La–N": 2.275}, "bond_order": 0.97, "relaxed_force_constant_N_per_m": 181, "ligand's_intrinsic_charge_e": -0.34}], "angles_degrees": {"N–La–N": [110, 113, 114]}, "centre's_charge_e": {"intrinsic": 1.05, "Bader": 1.98}, "dipole_moment_D": 2.89, "highest_filled_level_eV": -5.24, "orbital_gap_eV": 4.15, "zero_point_energy_kJ_per_mol": 855.2, "entropy_at_298_K_J_per_mol_K": 615, "strongest_harmonic_infrared_bands_[cm⁻¹,km/mol]": [[1254, 219], [2918, 414], [2927, 304], [2934, 441], [2965, 268]], "atoms_Å": "La 0.000 0.000 0.000; C -2.298 0.456 2.276; C -2.614 -0.931 1.738; N -1.799 -1.271 0.606; C -2.180 -2.536 0.040; H -2.918 0.696 3.140; H -1.255 0.544 2.604; H -2.497 1.225 1.519; H -3.687 -0.964 1.474; H -2.495 -1.663 2.557; H -3.224 -2.543 -0.317; H -1.545 -2.791 -0.814; H -2.091 -3.364 0.763; C 3.278 -0.691 -1.612; C 2.136 -1.087 -2.526; N 0.855 -0.750 -1.970; C -0.217 -1.089 -2.867; H 3.169 -1.149 -0.626; H 4.238 -1.003 -2.026; H 3.311 0.392 -1.475; H 2.276 -0.597 -3.506; H 2.197 -2.170 -2.734; H -0.245 -2.161 -3.123; H -1.199 -0.859 -2.420; H -0.172 -0.536 -3.819; C 1.021 -1.645 3.151; C 1.874 -0.417 2.901; N 1.557 0.214 1.651; C 2.456 1.293 1.353; H -0.043 -1.397 3.171; H 1.172 -2.389 2.365; H 1.272 -2.110 4.106; H 1.754 0.286 3.745; H 2.938 -0.715 2.923; H 2.426 2.103 2.101; H 2.209 1.762 0.384; H 3.507 0.973 1.267"}}], "notes_on_the_results": {"remarks": ["The dimer is bridged by 2 NEtMe."]}, "run_times": ["search over shapes, conformers and spins, with the learned potential OrbMol-v2, 2 runs (37 to 74 atoms): 463 to 3,227 s each on 4 vCPUs (AMD EPYC).", "PBE0-D3(BJ) relaxations and vibrations, in the DFT code (74 atoms): 260 s on one H200.", "single points in four functionals, with PBE0's charges and bond orders, in the DFT code (74 atoms): 62 s on one H200.", "PBE0-D3(BJ) relaxations and vibrations, in the DFT code (37 atoms): 1,052 s on 16 vCPUs (Intel Xeon).", "single points in four functionals, with PBE0's charges and bond orders, in the DFT code (37 atoms): 497 s on 16 vCPUs (AMD EPYC).", "PBE0 single points without and with spin–orbit coupling, in the DFT code (74 atoms): 107 s on 32 vCPUs (AMD EPYC).", "PBE0 single points without and with spin–orbit coupling, in the DFT code (37 atoms): 43 s on 16 vCPUs (Intel Xeon)."]}